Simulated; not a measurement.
{"formula": "LiOsO4", "space_group": "P2/c", "property": "band gap", "method": {"name": "HSE06, without phonons or spin–orbit coupling, but for the values that name the coupling", "program": "dft", "known_error": "In our tests HSE06 closed several narrow gaps, of up to 0.3 eV, and an optical one of 0.75 eV. A zero can also be false where the real crystal has a lower symmetry."}, "notes": ["The calculation keeps the crystal's symmetry, so it could miss a gap that needs orbitals or charges to order, or atoms to pair."], "values": {"band_gap_eV": 0.0, "band_gap_with_spin_orbit_eV": 0.0}, "structure": {"cell": {"a": 4.743, "b": 5.557, "c": 4.95, "beta": 92.72}, "sites": [["Li", "2e", 0, 0.1652, 0.25], ["Os", "2f", 0.5, 0.6716, 0.25], ["O", "4g", 0.2396, 0.1347, 0.6156], ["O", "4g", 0.2985, 0.3915, 0.0629]], "relaxed_in": "r²SCAN", "starting_structure": "a calculated one from the Open Quantum Materials Database"}, "ground_state": {"method": "r²SCAN", "program": "dft", "energy_above_hull_meV_per_atom": 15, "band_gap_eV": 0.0, "band_gap_with_spin_orbit_eV": 0.0, "magnetic_order": "none"}, "notes_on_the_results": {"notes": ["When HSE06 is made self-consistent with spin–orbit coupling, there is still no gap."]}, "run_times": {"this_property": ["HSE06 single point with band energies (12 atoms, 108 k-points, bands at 10 k-points): 19 s on 16 vCPUs (Intel Xeon).", "HSE06 single point (12 atoms, 108 k-points): 13 s on 16 vCPUs (AMD EPYC).", "r²SCAN+SOC single point with band energies (12 atoms, 200 k-points, with a search for the band edges over many further k-points): 12 s on 16 vCPUs (Intel Xeon).", "HSE06+SOC single point with band energies (12 atoms, 108 k-points, bands at 2 k-points): 4.0 min on 16 vCPUs (Intel Xeon).", "Together these used 75 vCPU-minutes."]}}